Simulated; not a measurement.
{"formula": "Ga2Sn2S5", "space_group": "Pna2_1", "property": "relaxed structure and ground state", "method": {"name": "vdW-DF2", "program": "VASP 6.6.1", "in_general": "The crystal is relaxed with density functional theory in VASP, a plane-wave PAW code, using vdW-DF2, a nonlocal van der Waals functional, with spin. DFT starts from a learned potential's guess (PET-MAD or PET-OMat) where that lies near the starting structure, and from the starting structure too where the guess goes far. A few collinear magnetic orders are tried wherever a moment survives, and the relaxation keeps the starting symmetry unless such an order lowers it. All this is at 0 K, for perfectly ordered crystals, without zero-point energy, spin–orbit coupling or a Hubbard U. VASP gives the energies, forces and stresses, and our own optimiser moves the atoms and the cell, with the stress corrected for the finite cutoff."}, "values": {"volume_Å3_per_atom": 27.04, "density_g_per_cm3": 3.67, "formation_energy_eV_per_atom": -0.674, "band_gap_eV": 1.85, "least_direct_gap_eV": 1.92, "magnetic_order": "none"}, "structure": {"cell": {"a": 13.117, "b": 6.551, "c": 11.328}, "sites": [["Ga", "4a", 0.1845, 0.1583, 0], ["Ga", "4a", 0.2324, 0.6468, 0.1659], ["Sn", "4a", 0.0238, 0.4513, 0.5288], ["Sn", "4a", 0.0361, 0.043, 0.2993], ["S", "4a", 0.0114, 0.1441, 0.0603], ["S", "4a", 0.0632, 0.6442, 0.2421], ["S", "4a", 0.1747, 0.9802, 0.8166], ["S", "4a", 0.2124, 0.4913, 0.6437], ["S", "4a", 0.2321, 0.4968, 0.9795]], "relaxed_in": "vdW-DF2", "starting_structure": "a measured one from the Crystallography Open Database", "before_relaxation": {"space_group": "Pna2_1", "cell": {"a": 12.41, "b": 6.22, "c": 10.88}, "sites": [["Ga", "4a", 0.1804, 0.145, 0], ["Ga", "4a", 0.2321, 0.6374, 0.1695], ["Sn", "4a", 0.0212, 0.4455, 0.527], ["Sn", "4a", 0.0452, 0.0508, 0.3004], ["S", "4a", 0.0031, 0.138, 0.0578], ["S", "4a", 0.0595, 0.6377, 0.246], ["S", "4a", 0.1711, 0.964, 0.8156], ["S", "4a", 0.2142, 0.4879, 0.6471], ["S", "4a", 0.2271, 0.4934, 0.9778]]}}, "measured": ["Measured at an unlisted temperature: a = 12.410 Å, b = 6.220 Å and c = 10.880 Å (Acta Crystallographica C 39, 814, 1983; COD 2020143). The relaxed volume is 15.9% larger. In the measured cell, the relaxed fractional coordinates put every atom within 0.13 Å of its measured place."], "notes_on_the_results": {"notes": ["Relaxed Ga₂Sn₂S₅: space group Pna2_1, 36 atoms in the primitive cell, 27.04 Å³ per atom, 3.67 g/cm³", "Neighbours: Ga1 and Ga2 have 4 S at 2.32 to 2.39 Å [GaS₄ tetrahedron, angles 100 to 117°]. Sn1 has 3 S (1 at 2.71, 1 at 2.75 and 1 at 2.81 Å) [SnS₃ trigonal pyramid]. Sn2 has 4 S (3 at 2.72 to 2.81 and 1 at 3.26 Å) [SnS₄, all to one side, with angles of 74 to 160°; 2 more S at 3.67 to 3.76 Å]. S1 has 1 Ga at 2.37 Å and 3 Sn (1 at 2.71, 1 at 2.81 and 1 at 3.26 Å). S2 has 1 Ga at 2.38 Å and 2 Sn at 2.72 and 2.75 Å. S3 and S4 have 2 Ga at 2.37 to 2.39 Å (110 to 112° apart) and 1 Sn at 2.78 to 2.81 Å. S5 has 2 Ga at 2.32 and 2.33 Å (108° apart). The shortest Sn–Sn distance is 3.73 Å, Ga–Sn 3.76 Å and Ga–Ga 3.76 Å.", "Formation energy: −0.674 eV per atom, from α-Ga (space group Cmce), grey Sn (space group Fd-3m) and orthorhombic S₈ (space group Fddd).", "Magnetism: no moments survive from a start with parallel spins.", "Band gap (vdW-DF2): 1.85 eV, indirect, from Γ to a point near k = (0.45, 0.34, 0.03). The least direct gap is 1.92 eV, at a point near k = (0.05, 0.28, 0). Here k is in the reciprocal axes of the conventional cell."]}, "run_times": {"this_calculation": ["The learned potential PET-MAD, first guess at the structure, which DFT may not use (36 atoms): 17 s on 4 vCPUs (AMD EPYC).", "VASP, vdW-DF2 single point, 2 runs (36 atoms): 5.8 min (8 k-points, spin-polarised, light settings) and 8.8 min (24 k-points) on 32 vCPUs.", "The learned potential PET-OMat, finite-difference Hessian to precondition DFT's relaxation (36 atoms): 19 s on 4 vCPUs (AMD EPYC).", "VASP, vdW-DF2 relaxation (36 atoms, 8 k-points, 5 steps): 18 min on 32 vCPUs (AMD EPYC).", "VASP, vdW-DF2 single point with band energies (36 atoms, 12 k-points, bands at 123 k-points): 48 min on 32 vCPUs (Intel Xeon).", "Together these used 43 vCPU-hours."]}}